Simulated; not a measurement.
{"film": "amorphous In–Ga–Zn oxide (In:Ga:Zn = 5:1:6)", "defect": "an oxygen vacancy", "method": "Plane-wave PAW DFT in VASP 6.6.1, with the potentials In_d, Ga_d_GW, Zn, O and H, at 450 eV, in a periodic amorphous cell of about 72 metal atoms, made self-consistent at the one k-point (¼, ¼, ¼). Each run begins with a rough one in PBEsol, which in a charged cell gives a BRMIX warning, as it starts from neutral atoms. Every run is a single point at a structure that r²SCAN relaxed in our DFT code, in a cell that a learned potential had quenched. A defect's structure is a minimum from a search about one site. It needn't be the lowest there, nor its charge the stable one. The cell has one defect for about 100 O, and a uniform background cancels any charge. Its O are matched to the perfect film's by the least movement, which also names any vacant site, and a distance from the defect is from the nearest of that site and its H. r²SCAN and LAK are meta-GGAs, and HSE06 is a screened hybrid. A quadrupole coupling, as NMR sees it, is C_Q = eQV_zz/h, where V_zz is the largest principal value in size of the electric field gradient at the nucleus, with the atoms at rest and no spin. η is that tensor's asymmetry, from 0 to 1, and near 1 the sign of C_Q means little. Q is 2.85783 for ²H, −25.58 for ¹⁷O, 772 for ¹¹⁵In, 107 for ⁷¹Ga and 122 for ⁶⁷Zn, in mb (Pyykkö, Mol. Phys. 116, 1328, 2018), the last good to 8%. The cores are frozen, so their polarisation is left out. The atoms described are any H, any hydroxyl's O, the nearest metal to any H on metal and, where electrons are trapped, the nearby metal or pair of metals whose spheres gain most s electrons in r²SCAN. Beside an H, those must also match the metals that hold the electrons in our DFT code. If that leaves no O or no metal, the most changed one is added, which is that within 4 Å whose 1s level the defect moves most, up or down. In, Ga and Zn count as bonded to O within 2.65, 2.35 and 2.5 Å, and to H within 2.45, 2.2 and 2.25, and H to O within 1.3.", "film's_making": "The film is modelled by 7 cubic, periodic and stoichiometric cells of 162 atoms, with no surface and no hydrogen of their own. A learned potential cooled each from a melt, at 10 K/ps from 1,900 to 700 K, at no pressure. 1 more of this film's cells was dropped for beginning to crystallise. r²SCAN relaxed the cells to zero pressure, though a cube keeps a shear stress of about 1 GPa, and aged them: it put a vacancy (neutral, and +2) or a proton at each O, or a hydride beside each metal atom, relaxed, undid that and relaxed again, and kept any form that was over 0.04 eV lower with no O–O or metal–metal bond. A wider search can still find lower ones. A sputtered or ALD film isn't made so, and its structure may differ.", "known_errors": "Against PySCF's r²SCAN with all electrons in 11 small molecules, the gradients at In, Ga and Zn were on average 10 to 12% too small with the usual potentials, and 2 to 4% with semicore ones, which free the next s and p shells. With either they were about 4% too small at O, and 3% too large at H. In four cells of amorphous InGaZnO₄, semicore potentials raised In's by 10%, Ga's by 9% and Zn's by 4%. No value here is corrected for that. In five defects' cells with the usual potentials, a cutoff of 600 eV or four k-points moved an element's in r²SCAN by under 1% on average. No larger cell was tried, and no second code has repeated a film.", "lab_check": "Against seven measured couplings of Zn, Ga and O in crystalline oxides and hydroxides, r²SCAN's median miss was 20%, which misses our bar of 15%, LAK's 20% and HSE06's 18%. r²SCAN's were 20 to 26% too small at three Ga, 43% at the one Zn, and up to 17% too large at three O. With semicore potentials, which we tried afterwards, its median miss was 18%. We found none at In or H, or in a film.", "series": "Quadrupole couplings: oxygen vacancies in amorphous In–Ga–Zn oxide (In:Ga:Zn = 5:1:6)", "cell": {"name": "cell 2, site 133", "atoms_with_no_defect": "In30 Ga6 Zn36 O90", "side_Å": 12.76, "film's_density_g/cm³": 6.14}, "charge": "0", "metals_about_the_vacant_site_in_the_perfect_film": "In2Zn2", "atoms_within_4_Å_of_the_defect_or_described_below,_by_their_numbers_in_this_cell,_xyz_in_Å": "the vacant site: 0.00 0.00 0.00; Zn 40: 1.13 -1.32 0.19; In 5: -1.77 -0.36 -0.38; In 11: -0.25 0.11 2.00; Zn 51: 0.66 2.31 0.13; O 114: 1.65 -1.30 -1.71; O 97: -1.70 1.55 1.46; O 125: 1.34 1.56 1.81; O 96: 2.08 1.93 -1.16; O 100: -1.65 -2.27 -1.31; Zn 53: -0.07 -1.92 -2.45; O 106: -1.13 -2.00 2.14; O 157: 2.73 -1.03 1.24; O 91: -2.47 0.94 -1.88; In 7: 1.68 0.60 -2.71; O 142: 1.17 -3.16 0.79; O 77: -0.15 3.30 -1.35; O 94: -0.10 -0.29 -3.61; O 108: -3.48 -0.66 0.82; Zn 37: 3.07 0.62 2.10", "nuclei": [{"nucleus": "¹⁷O of atom 114", "is": "the most changed O within 4 Å", "neighbours_(and_how_many_O_each_metal_has)": "Zn at 1.96 Å (3 O), Zn at 1.97 Å (4 O), In at 2.11 Å (5 O), In at 2.16 Å (5 O)", "from_the_defect_Å": 2.71, "in_the_perfect_film": "Zn at 1.97 Å (4 O), Zn at 1.97 Å (4 O), In at 2.09 Å (5 O), In at 2.15 Å (5 O)", "moved_from_there_Å": 0.15, "in_the_perfect_film_in_r²SCAN": {"C_Q_MHz": -2.17, "η": 0.91}, "C_Q_MHz": {"r²SCAN": 1.92, "LAK": 1.77, "HSE06": 2.07}, "η": {"r²SCAN": 0.67, "LAK": 0.69, "HSE06": 0.73}}, {"nucleus": "¹¹⁵In of atom 5", "is": "a metal with a share of the trapped electrons", "neighbours": "O at 2.10, 2.10 and 2.13 Å; nearest metal In at 2.86 Å", "from_the_defect_Å": 1.85, "in_the_perfect_film": "O at 2.05, 2.06, 2.08 and 2.10 Å; nearest metal In at 3.11 Å", "moved_from_there_Å": 0.24, "s_electrons_gained_in_r²SCAN": 0.07, "in_the_perfect_film_in_r²SCAN": {"C_Q_MHz": 157, "η": 0.81}, "C_Q_MHz": {"r²SCAN": -79, "LAK": -90, "HSE06": -86}, "η": {"r²SCAN": 0.72, "LAK": 0.58, "HSE06": 0.61}}, {"nucleus": "¹¹⁵In of atom 11", "is": "a metal with a share of the trapped electrons", "neighbours": "O at 2.07, 2.11, 2.16 and 2.29 Å; nearest metal Zn at 2.69 Å", "from_the_defect_Å": 2.02, "in_the_perfect_film": "O at 2.06, 2.07, 2.15, 2.16 and 2.24 Å; nearest metal Zn at 2.92 Å", "moved_from_there_Å": 0.21, "s_electrons_gained_in_r²SCAN": 0.06, "in_the_perfect_film_in_r²SCAN": {"C_Q_MHz": -248, "η": 0.33}, "C_Q_MHz": {"r²SCAN": -204, "LAK": -208, "HSE06": -218}, "η": {"r²SCAN": 0.78, "LAK": 0.76, "HSE06": 0.78}}], "other_atoms_within_4_Å": {"columns": "the atom (and its neighbours), its distance from the defect in Å, C_Q in MHz in the perfect film in r²SCAN, the same here in r²SCAN, LAK and HSE06, and η here in r²SCAN", "rows": ["Zn 40 (3 O, was 4 O) 1.74 -16.5 9.9 -9.5 -9.7 0.96", "Zn 51 (4 O) 2.40 -19.4 44.5 45.0 44.5 0.39", "O 97 (In3) 2.72 -2.98 -2.94 -2.73 -3.05 0.60", "O 125 (InGaZn2) 2.74 1.77 2.68 2.50 2.82 0.62", "O 96 (InGaZn) 3.06 -3.39 -3.62 -3.46 -3.76 0.98", "O 100 (InZn3, was InZn2) 3.10 3.40 3.96 3.62 4.13 0.64", "Zn 53 (4 O) 3.12 -15.3 -15.4 -15.6 -16.0 0.81", "O 106 (In3Zn) 3.14 -1.71 -1.69 -1.63 -1.80 0.88", "O 157 (Zn4) 3.18 -1.06 -2.09 -1.99 -2.11 0.17", "O 91 (In3Zn) 3.24 -1.94 -2.29 -2.07 -2.47 0.37", "In 7 (5 O) 3.25 -173 -155 -152 -166 0.58", "O 142 (In2Zn2) 3.46 2.97 2.79 2.55 3.01 0.29", "O 77 (InGaZn2) 3.57 -2.00 -2.19 -2.11 -2.23 0.44", "O 94 (In2Zn2) 3.63 2.17 2.10 1.97 -2.26 0.96", "O 108 (In2Zn2) 3.63 3.22 2.96 2.81 3.09 0.62", "Zn 37 (4 O) 3.77 14.7 15.2 15.2 15.5 0.48"]}, "run_times": ["r²SCAN ground state, with core levels and field gradients, in VASP, 2 runs (161 to 162 atoms): 534 to 599 s each on 16 vCPUs (AMD EPYC).", "LAK ground state, with core levels and field gradients, in VASP (161 atoms): 1,005 s on 16 vCPUs (AMD EPYC).", "HSE06 ground state, with core levels and field gradients, in VASP (161 atoms): 2,915 s on 16 vCPUs (AMD EPYC)."]}